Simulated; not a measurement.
{"molecule": "RuF2(OH)", "what": "How difluoro(hydroxo)ruthenium ionises, takes up an electron and breaks into ions, in the gas", "formula": "HF2ORu", "ligands": {"OH": "hydroxo"}, "about": "Each species is calculated as one molecule in vacuum, in its lowest form found. Molecules are chosen to fill series, and some have never been made.", "series": ["The ions of MF2(OH), in the gas", "The ions of RuF2X, in the gas", "The ions of RuFₙ(OH), in the gas", "The ions of RuF₃₋ₙ(OH)ₙ, in the gas", "Ions by the loss of F from MF2(OH), in the gas", "Ions by the loss of F from RuF2X, in the gas", "Ions by the loss of F from RuFₙ(OH), in the gas", "Ions by the loss of OH from MF2(OH), in the gas", "Ions by the loss of X from RuF2X, in the gas", "Ions by the loss of OH from RuFₙ(OH), in the gas"], "method": {"program": "PySCF 2.15.1, with density fitting. Our own code converges most of its orbitals, by direct minimisation, moves the atoms, and does some of its sums in a faster order.", "structures": "Relaxed in ωB97X-D3(BJ) and def2-TZVP (def2-SVP on C and H past 12 atoms), with core potentials beyond Kr, and with diffuse s and p functions for an anion. Differences of its forces gave the harmonic vibrations. Hirshfeld's charges and spins rest on spherical, spin-restricted Hartree–Fock atoms in their ground configurations, with fractional fillings.", "search": "A neutral's shapes, conformers and spins were searched with the learned potential OrbMol-v2, and then with DFT. Each ion was relaxed in its likely spins, first in def2-SVP, from the neutral's structure, from forms that the potential proposed and, with up to 8 atoms, from stretched and bent ones. It's the lowest form that any start reached, even if its bonds changed. Other isomers weren't searched for, and may lie lower.", "energies": "Differences of single points on those structures, with all electrons and scalar relativity (X2C), in x2c-TZVPPall with diffuse s, p and d functions (on H, x2c-TZVPall with a diffuse s). Each electronic state is the lowest found in ωB97X-D3(BJ), and the other methods start from it. Open shells are unrestricted, and so is a singlet where that was found to lower it. The main method is ωB97M-V, whose VV10 term is added after convergence, and B2GP-PLYP is a double hybrid. Each species has the spin that is lowest in ωB97M-V, unless all three other functionals put another lower. PBE0, and r²SCAN more so, tend to spread a hole or an extra electron too widely, which makes such ions too stable. An anion counts only if it holds its electron, in ωB97M-V and at its own structure, since the energy of one that doesn't depends on the basis.", "CCSD(T)": "On BHandHLYP's determinant of the same state, in x2c-QZVPPall with diffuse s to f functions (on H, x2c-TZVPPall with diffuse s and p). The empty orbitals are cut to the natural ones with fillings over about 10⁻⁴, and MP2 adds the rest. The valence is correlated, with the outer core of groups 1 to 12 and the filled d shell of groups 13 and 14. It isn't extrapolated to a complete basis.", "shared_terms": "Every method's value includes the same spin–orbit shift, from two-component X2C with Boettger's screening, in a split-valence basis, with 30% exact and 70% non-collinear Slater exchange, whose spin part is scaled where a transition metal's spin would otherwise change. In tests that scaling itself lowered a state by up to 0.14 eV (2% of an ionisation energy), and which states had it isn't recorded. The shift can also miss much of a degenerate level's lowering, which matters most in small radicals of heavy metals. Adiabatic values and thresholds are for 0 K, with the same unscaled zero-point energies. Vertical ones have none. An affinity is positive where the anion lies below the neutral.", "neutrals_whose_search_was_refined_in_PBE0-D3(BJ)_in_dft": ["RuF2", "OH"]}, "checks_against_measurements": ["On 24 measured vertical ionisation energies of transition metals' compounds (d⁰ and d¹⁰ halides and oxides, metallocenes and two carbonyls), ωB97M-V is off by a mean of 0.22 eV (2.3%), which passes the limit of 5% that was set beforehand, as do its trends. It had no case like this one, so this counts as unchecked.", "On 23 measured adiabatic ionisation energies of transition metals' compounds (small oxides, carbonyls, Cp compounds and three monofluorides), ωB97M-V is off by a mean of 0.22 eV (2.9%), which passes the limit of 5% that was set beforehand, as do its trends. It had no case like this one, so this counts as unchecked.", "On 36 measured adiabatic electron affinities of transition metals' compounds (mostly oxides and carbonyls, with only two halides), ωB97M-V is off by a mean of 0.20 eV (9.8%), which passes the limit of 12% that was set beforehand, as do its trends. It had no case like this one, so this counts as unchecked.", "On 14 measured vertical detachment energies (two thirds of them of metal halides' closed-shell anions), ωB97M-V is off by a mean of 0.13 eV (2.7%), but that is too few to judge. It gave no value for 1 more. Its mean signed error is -2.0%, and its largest is 0.22 eV. Its differences between related molecules are 17% off, and 5 of the 5 that are clearly not zero have the right sign. The other methods' mean errors are PBE0-D3(BJ) 11.1% on 14, r²SCAN-D4 15.0% on 14, B2GP-PLYP-D3(BJ) 5.4% on 14, CCSD(T) 1.2% on 14.", "On 16 measured thresholds of dissociative ionisation (of halomethanes, three hydrides and three carbonyls), ωB97M-V is off by a mean of 0.25 eV (2.1%), which passes the limit of 3% that was set beforehand, as do its trends. It had no case like this one, so this counts as unchecked.", "Vertical affinities and the other thresholds have no check of their own."], "check_of_the_search": "120 of these molecules, of up to 25 atoms, were drawn at random and calculated again from other starts, with twice the search. Of 63 main-group ones, 59 kept their ionisation energies and adiabatic affinity within 0.05 eV (about 0.5% of an ionisation energy), and in 1 a value changed by over 0.2 eV or only one search found the ion. Of 57 with a transition metal, 54 kept their ionisation energies and adiabatic affinity within 0.05 eV (about 0.5% of an ionisation energy), and in none a value changed by over 0.2 eV or only one search found the ion.", "check_in_a_second_code": "Psi4 1.11 repeated ωB97M-V's single points for 56 small molecules drawn at random, from its own first guess and with no search for the electronic state. Of 99 adiabatic ionisation energies and affinities, 88 agree within 0.02 eV (about 0.2% of an ionisation energy, or 1% of an affinity), and 9 differ by over 0.1 eV. In 8 of those Psi4's total energies are the higher, as they would be if it stopped in a higher state. The median difference is 0.3 meV. ", "doubts": ["Some of these results are doubtful; see the notes after them."], "ionisation": {"vertical_ionisation_energy": {"eV": {"ωB97M-V": 10.41, "PBE0-D3(BJ)": 10.27, "r²SCAN-D4": 9.88, "B2GP-PLYP-D3(BJ)": 10.99, "CCSD(T)": 10.42}, "agreement": "They agree on its sign, and span 1.11 eV (11% of ωB97M-V's).", "of_which_eV": {"spin–orbit": -0.04}}, "adiabatic_ionisation_energy": {"eV": {"ωB97M-V": 9.8, "PBE0-D3(BJ)": 9.68, "r²SCAN-D4": 9.43, "B2GP-PLYP-D3(BJ)": 9.64, "CCSD(T)": 9.75}, "agreement": "They agree on its sign, and span 0.37 eV (4% of ωB97M-V's).", "of_which_eV": {"zero-point": 0.04, "spin–orbit": -0.01}}, "the_ion's_relaxation_from_the_neutral's_structure_in_ωB97M-V_eV": -0.68, "the_orbital_that_is_emptied_in_ωB97M-V": {"percent_on": {"Ru 4d": 47, "O 2p": 35, "F 2p": 16}, "rms_radius_Å": 1.4, "without_that_electron_it_is_a": "triplet"}}, "attachment": {"vertical_electron_affinity": {"eV": {"ωB97M-V": 2.17, "PBE0-D3(BJ)": 2.01, "r²SCAN-D4": 1.94, "B2GP-PLYP-D3(BJ)": 2.13, "CCSD(T)": 2.19}, "agreement": "They agree on its sign, and span 0.25 eV (12% of ωB97M-V's).", "of_which_eV": {"spin–orbit": 0.0}}, "adiabatic_electron_affinity": {"eV": {"ωB97M-V": 2.42, "PBE0-D3(BJ)": 2.23, "r²SCAN-D4": 2.14, "B2GP-PLYP-D3(BJ)": 2.41, "CCSD(T)": 2.52}, "agreement": "They agree on its sign, and span 0.38 eV (16% of ωB97M-V's).", "of_which_eV": {"zero-point": 0.06, "spin–orbit": -0.01}}, "anion's_vertical_detachment_energy": {"eV": {"ωB97M-V": 3.18, "PBE0-D3(BJ)": 3.03, "r²SCAN-D4": 2.86, "B2GP-PLYP-D3(BJ)": 3.18, "CCSD(T)": 3.29}, "agreement": "They agree on its sign, and span 0.43 eV (14% of ωB97M-V's).", "of_which_eV": {"spin–orbit": -0.1}}, "the_ion's_relaxation_from_the_neutral's_structure_in_ωB97M-V_eV": -0.19, "the_extra_electron's_orbital_in_the_relaxed_anion_in_ωB97M-V": {"percent_on": {"Ru 4d": 54, "F 2p": 20, "O 2p": 13, "Ru 5s": 8, "beyond the free atoms' filled and partly filled shells": 4}, "rms_radius_Å": 1.6, "without_that_electron_it_is_a": "quartet"}}, "breaking": {"a_threshold_is": "The least energy that an electron has to bring, for two parts at rest in their lowest forms. An ion can appear later than that, since no barrier or rate of breaking is calculated, and attachment happens only at the molecule's resonances, which aren't calculated either. A negative threshold means that the step gives out energy. To break a bond into neutrals or an ion pair, an electron usually has to excite the molecule first, which can take several eV more than the energy given. Only the breaks that are listed were calculated, and another, such as one within a ligand or the loss of H2 or HX, may need less.", "breaks": [{"parts": [{"species": "RuF(OH)", "name": "fluoro(hydroxo)ruthenium", "spins": {"RuF(OH)": "quintet", "RuF(OH)⁺": "quartet", "RuF(OH)⁻": "quartet"}, "in_ωB97M-V_eV": {"adiabatic ionisation energy": 9.46, "adiabatic electron affinity": 1.78}}, {"species": "F", "name": "fluorine atom", "spins": {"F": "doublet", "F⁺": "triplet", "F⁻": "singlet"}, "in_ωB97M-V_eV": {"adiabatic ionisation energy": 17.43, "adiabatic electron affinity": 3.34}}], "thresholds": [{"bond dissociation energy at 0 K": "RuF2(OH) → RuF(OH) + F", "eV": {"ωB97M-V": 3.52, "PBE0-D3(BJ)": 3.5, "r²SCAN-D4": 3.84, "B2GP-PLYP-D3(BJ)": 3.47, "CCSD(T)": 3.48}, "agreement": "They agree on its sign, and span 0.37 eV (11% of ωB97M-V's).", "of_which_eV": {"zero-point": -0.1, "spin–orbit": -0.02}}, {"dissociative ionisation": "e⁻ + RuF2(OH) → RuF(OH)⁺ + F + 2 e⁻", "eV": {"ωB97M-V": 12.98, "PBE0-D3(BJ)": 12.92, "r²SCAN-D4": 13.08, "B2GP-PLYP-D3(BJ)": 12.94, "CCSD(T)": 13.05}, "agreement": "They agree on its sign, and span 0.16 eV (1% of ωB97M-V's).", "of_which_eV": {"zero-point": -0.07, "spin–orbit": -0.13}, "dissociation_energy_of_RuF2(OH)⁺_into_these_in_ωB97M-V_eV": 3.18}, {"dissociative ionisation": "e⁻ + RuF2(OH) → RuF(OH) + F⁺ + 2 e⁻", "eV": {"ωB97M-V": 20.95, "PBE0-D3(BJ)": 20.93, "r²SCAN-D4": 21.37, "B2GP-PLYP-D3(BJ)": 20.84, "CCSD(T)": 20.81}, "agreement": "They agree on its sign, and span 0.56 eV (3% of ωB97M-V's).", "of_which_eV": {"zero-point": -0.1, "spin–orbit": -0.02}, "dissociation_energy_of_RuF2(OH)⁺_into_these_in_ωB97M-V_eV": 11.15}, {"dissociative attachment": "e⁻ + RuF2(OH) → RuF(OH)⁻ + F", "eV": {"ωB97M-V": 1.74, "PBE0-D3(BJ)": 1.91, "r²SCAN-D4": 2.18, "B2GP-PLYP-D3(BJ)": 1.69, "CCSD(T)": 1.67}, "agreement": "They agree on its sign, and span 0.51 eV (29% of ωB97M-V's).", "of_which_eV": {"zero-point": -0.11, "spin–orbit": -0.02}, "dissociation_energy_of_RuF2(OH)⁻_into_these_in_ωB97M-V_eV": 4.16}, {"dissociative attachment": "e⁻ + RuF2(OH) → RuF(OH) + F⁻", "eV": {"ωB97M-V": 0.18, "PBE0-D3(BJ)": 0.28, "r²SCAN-D4": 0.56, "B2GP-PLYP-D3(BJ)": 0.11, "CCSD(T)": 0.14}, "agreement": "They agree on its sign, and span 0.45 eV (250% of ωB97M-V's).", "of_which_eV": {"zero-point": -0.1, "spin–orbit": -0.02}, "dissociation_energy_of_RuF2(OH)⁻_into_these_in_ωB97M-V_eV": 2.6}, {"ion pair": "e⁻ + RuF2(OH) → RuF(OH)⁺ + F⁻ + e⁻", "eV": {"ωB97M-V": 9.64, "PBE0-D3(BJ)": 9.7, "r²SCAN-D4": 9.8, "B2GP-PLYP-D3(BJ)": 9.59, "CCSD(T)": 9.7}, "agreement": "They agree on its sign, and span 0.21 eV (2% of ωB97M-V's).", "of_which_eV": {"zero-point": -0.07, "spin–orbit": -0.12}}]}, {"parts": [{"species": "RuF2", "name": "ruthenium difluoride", "spins": {"RuF2": "quintet", "RuF2⁺": "quartet", "RuF2⁻": "quartet"}, "in_ωB97M-V_eV": {"adiabatic ionisation energy": 10.29, "adiabatic electron affinity": 2.02}}, {"species": "OH", "name": "hydroxyl radical", "spins": {"OH": "doublet", "OH⁺": "triplet", "OH⁻": "singlet"}, "in_ωB97M-V_eV": {"adiabatic ionisation energy": 12.98, "adiabatic electron affinity": 1.7}}], "thresholds": [{"bond dissociation energy at 0 K": "RuF2(OH) → RuF2 + OH", "eV": {"ωB97M-V": 2.41, "PBE0-D3(BJ)": 2.42, "r²SCAN-D4": 2.67, "B2GP-PLYP-D3(BJ)": 2.4, "CCSD(T)": 2.4}, "agreement": "They agree on its sign, and span 0.27 eV (11% of ωB97M-V's).", "of_which_eV": {"zero-point": -0.14, "spin–orbit": -0.02}}, {"dissociative ionisation": "e⁻ + RuF2(OH) → RuF2⁺ + OH + 2 e⁻", "eV": {"ωB97M-V": 12.7, "PBE0-D3(BJ)": 12.73, "r²SCAN-D4": 12.89, "B2GP-PLYP-D3(BJ)": 12.79, "CCSD(T)": 12.89}, "agreement": "They agree on its sign, and span 0.19 eV (1% of ωB97M-V's).", "of_which_eV": {"zero-point": -0.12, "spin–orbit": -0.1}, "dissociation_energy_of_RuF2(OH)⁺_into_these_in_ωB97M-V_eV": 2.9}, {"dissociative ionisation": "e⁻ + RuF2(OH) → RuF2 + OH⁺ + 2 e⁻", "eV": {"ωB97M-V": 15.39, "PBE0-D3(BJ)": 15.38, "r²SCAN-D4": 15.67, "B2GP-PLYP-D3(BJ)": 15.33, "CCSD(T)": 15.33}, "agreement": "They agree on its sign, and span 0.34 eV (2% of ωB97M-V's).", "of_which_eV": {"zero-point": -0.18, "spin–orbit": -0.01}, "dissociation_energy_of_RuF2(OH)⁺_into_these_in_ωB97M-V_eV": 5.59}, {"dissociative attachment": "e⁻ + RuF2(OH) → RuF2⁻ + OH", "eV": {"ωB97M-V": 0.39, "PBE0-D3(BJ)": 0.6, "r²SCAN-D4": 0.8, "B2GP-PLYP-D3(BJ)": 0.4, "CCSD(T)": 0.39}, "agreement": "They agree on its sign, and span 0.41 eV (105% of ωB97M-V's).", "of_which_eV": {"zero-point": -0.15, "spin–orbit": -0.02}, "dissociation_energy_of_RuF2(OH)⁻_into_these_in_ωB97M-V_eV": 2.81}, {"dissociative attachment": "e⁻ + RuF2(OH) → RuF2 + OH⁻", "eV": {"ωB97M-V": 0.71, "PBE0-D3(BJ)": 0.85, "r²SCAN-D4": 1.06, "B2GP-PLYP-D3(BJ)": 0.66, "CCSD(T)": 0.62}, "agreement": "They agree on its sign, and span 0.44 eV (62% of ωB97M-V's).", "of_which_eV": {"zero-point": -0.14, "spin–orbit": -0.01}, "dissociation_energy_of_RuF2(OH)⁻_into_these_in_ωB97M-V_eV": 3.12}, {"ion pair": "e⁻ + RuF2(OH) → RuF2⁺ + OH⁻ + e⁻", "eV": {"ωB97M-V": 11.0, "PBE0-D3(BJ)": 11.16, "r²SCAN-D4": 11.27, "B2GP-PLYP-D3(BJ)": 11.06, "CCSD(T)": 11.12}, "agreement": "They agree on its sign, and span 0.27 eV (2% of ωB97M-V's).", "of_which_eV": {"zero-point": -0.12, "spin–orbit": -0.1}}]}], "notes": ["In ωB97M-V the lowest dissociative ionisation here is e⁻ + RuF2(OH) → RuF2⁺ + OH + 2 e⁻, at 12.70 eV. It's the lowest in the other methods too.", "In ωB97M-V the lowest dissociative attachment here is e⁻ + RuF2(OH) → RuF(OH) + F⁻, at 0.18 eV. It's the lowest in the other methods too."]}, "structures": [{"species": "RuF2(OH)", "spin": "quartet", "⟨S²⟩_in_ωB97M-V": 3.76, "spins_relaxed": ["doublet", "quartet", "sextet"], "electronic_energies_of_other_low_spins_over_this_one_eV": {"doublet": {"ωB97M-V": 0.15, "PBE0-D3(BJ)": 0.28, "r²SCAN-D4": 0.33, "B2GP-PLYP-D3(BJ)": 0.28}}, "starts_relaxed": {"by the learned potential": 78, "by DFT": 15}, "in_ωB97X-D3(BJ)": {"parts": [{"part": "Ru", "count": 1, "Hirshfeld_charge_e": 0.78, "Hirshfeld_spin": 2.5}, {"part": "F", "count": 2, "distances_Å": {"Ru–F": 1.859}, "Hirshfeld_charge_e": -0.31, "Hirshfeld_spin": 0.18}, {"part": "OH", "count": 1, "distances_Å": {"Ru–O": 1.862}, "Hirshfeld_charge_e": -0.16, "Hirshfeld_spin": 0.15}], "angles_degrees": {"F–Ru–F": [161], "F–Ru–O": [99, 100]}, "zero_point_energy_eV": 0.468, "harmonic_wavenumbers_cm⁻¹": "151 156 201 292 630 676 694 914 3837", "atoms_Å": "Ru 0.000 0.000 0.000; F 0.389 -0.349 -1.784; F 0.076 0.763 1.693; O -1.059 -1.485 0.377; H -0.562 -2.260 0.665"}}, {"species": "RuF2(OH)⁺", "spin": "triplet", "⟨S²⟩_in_ωB97M-V": 2.01, "spins_relaxed": ["singlet", "triplet", "quintet"], "electronic_energies_of_other_low_spins_over_this_one_eV": {"quintet": {"ωB97M-V": 0.21, "PBE0-D3(BJ)": 0.09, "r²SCAN-D4": 0.05, "B2GP-PLYP-D3(BJ)": 0.18}, "singlet": {"ωB97M-V": 0.35, "PBE0-D3(BJ)": 0.33, "r²SCAN-D4": 0.27, "B2GP-PLYP-D3(BJ)": 0.35, "note": "This is a mixture of spins (⟨S²⟩ is 1.00 in ωB97M-V), so the pure singlet's gap may differ much. It's probably about twice as large."}}, "starts_relaxed": {"by the learned potential": 66, "by DFT": 21}, "in_ωB97X-D3(BJ)": {"parts": [{"part": "Ru", "count": 1, "Hirshfeld_charge_e": 1.12, "Hirshfeld_spin": 1.71}, {"part": "F", "count": 2, "distances_Å": {"Ru–F": 1.759}, "Hirshfeld_charge_e": -0.1, "Hirshfeld_spin": 0.14}, {"part": "OH", "count": 1, "distances_Å": {"Ru–O": 1.768}, "Hirshfeld_charge_e": 0.09, "Hirshfeld_spin": 0.0}], "angles_degrees": {"F–Ru–F": [134], "F–Ru–O": [113]}, "zero_point_energy_eV": 0.508, "harmonic_wavenumbers_cm⁻¹": "147 170 189 688 767 805 828 937 3656", "atoms_Å": "Ru 0.000 0.000 0.000; F 0.330 0.637 -1.606; F 0.591 0.393 1.609; O -0.994 -1.461 -0.038; H -0.571 -2.338 -0.144"}}, {"species": "RuF2(OH)⁻", "spin": "quintet", "⟨S²⟩_in_ωB97M-V": 6.01, "spins_relaxed": ["singlet", "triplet", "quintet"], "electronic_energies_of_other_low_spins_over_this_one_eV": {"triplet": {"ωB97M-V": 0.01, "PBE0-D3(BJ)": 0.02, "r²SCAN-D4": -0.01, "B2GP-PLYP-D3(BJ)": 0.08}, "singlet": {"ωB97M-V": 0.44, "PBE0-D3(BJ)": 0.57, "r²SCAN-D4": 0.56, "B2GP-PLYP-D3(BJ)": 0.72, "note": "This is a mixture of spins (⟨S²⟩ is 0.89 in ωB97M-V), so the pure singlet's gap may differ much."}}, "starts_relaxed": {"by the learned potential": 66, "by DFT": 22}, "in_ωB97X-D3(BJ)": {"parts": [{"part": "Ru", "count": 1, "Hirshfeld_charge_e": 0.34, "Hirshfeld_spin": 3.43}, {"part": "F", "count": 1, "distances_Å": {"Ru–F": 2.055}, "Hirshfeld_charge_e": -0.48, "Hirshfeld_spin": 0.2}, {"part": "F", "count": 1, "distances_Å": {"Ru–F": 1.986}, "Hirshfeld_charge_e": -0.45, "Hirshfeld_spin": 0.16}, {"part": "OH", "count": 1, "distances_Å": {"Ru–O": 1.995}, "Hirshfeld_charge_e": -0.4, "Hirshfeld_spin": 0.2}], "angles_degrees": {"F–Ru–F": [111], "F–Ru–O": [101, 147]}, "zero_point_energy_eV": 0.41, "harmonic_wavenumbers_cm⁻¹": "77 99 129 316 419 484 537 683 3875", "atoms_Å": "Ru 0.000 0.000 0.000; F 0.852 -0.025 -1.870; F 0.401 1.692 0.960; O -0.904 -1.779 0.033; H -0.746 -2.235 -0.799"}}], "notes_on_the_results": {"doubts": ["The triplet of RuF2(OH)⁻ lies too close to its quintet to be sure of its spin.", "The doublet of RuF(OH)⁺ lies too close to its quartet to be sure of its spin.", "In r²SCAN-D4, RuF(OH)⁻ slid away from the electronic state that it started in.", "In the reference determinant of CCSD(T), RuF2(OH)⁺ at the neutral's structure is a mixture of spins (⟨S²⟩ is 2.58, against 2.00 for a pure triplet), which makes CCSD(T) and B2GP-PLYP-D3(BJ) less sure.", "The lowest state of RuF2(OH) at the anion's structure differs from the anion's by more than one electron's orbital, so a spectrum's first strong band may be another's."]}, "run_times": ["search over shapes, conformers and spins, with the learned potential OrbMol-v2, 2 runs (4 to 5 atoms): 17 to 41 s each on 4 vCPUs (AMD EPYC, Intel Xeon).", "ωB97X-D3(BJ) relaxations of a neutral species, with its vibrations, and its single points in four functionals and with spin–orbit coupling, and its ions at that structure, its Hartree–Fock orbitals and its dipole in small fields, in PySCF, 5 runs (1 to 5 atoms): 14 to 902 s each on 4 vCPUs (AMD EPYC).", "CCSD(T) in a quadruple-zeta basis, in PySCF, 6 runs (5 atoms): 369 to 627 s each on 16 vCPUs (AMD EPYC).", "search over the ions' shapes, conformers and spins, with the learned potential OrbMol-v2, 3 runs (3 to 5 atoms): 19 to 58 s each on 4 vCPUs (AMD EPYC, Intel Xeon).", "ωB97X-D3(BJ) relaxations of a cation, with its vibrations, and its single points in four functionals and with spin–orbit coupling, in PySCF, 5 runs (1 to 5 atoms): 10 to 1,290 s each on 4 vCPUs (AMD EPYC).", "ωB97X-D3(BJ) relaxations of an anion, with its vibrations, and its single points in four functionals and with spin–orbit coupling, in PySCF, 5 runs (1 to 5 atoms): 13 to 1,606 s each on 4 vCPUs (AMD EPYC).", "CCSD(T) in a quadruple-zeta basis, in PySCF, 12 runs (3 to 4 atoms): 112 to 402 s each on 8 vCPUs (AMD EPYC, Intel Xeon).", "CCSD(T) in a quadruple-zeta basis, in PySCF, 6 runs (1 to 2 atoms): 7 to 8 s each on 4 vCPUs (AMD EPYC)."]}